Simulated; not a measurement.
{"formula": "Ba7Al(BO3)6", "space_group": "R-3", "property": "surface energy and work function", "of": {"face": "(1 0 -1 1)", "terminations": ["O, with BaO (out of BaO2) at 0.30 Å and B at 0.81 Å beneath it as cut", "O, with O (out of BaO2) at 0.29 Å and B at 0.81 Å beneath it as cut"]}, "method": {"name": "r²SCAN on a slab", "program": "dft", "known_error": "In our r²SCAN tests on four faces of Fe and Ni, work functions were 0.25 to 1.0 eV too low, and Fe's mean surface energy matched measurement; other magnets' are untested."}, "notes": ["The slab was started in the crystal's magnetic order, and no other was tried at the face.", "The surface stress is rough: in our test on one face of a metal, it went from 0.8 to 1.9 N/m with the mesh and the thickness.", "The cut isn't flat, but goes round some atoms.", "The cut breaks 20.3 Ba–O (2.62 to 3.08 Å) bonds per nm², for the two new faces together.", "The slab's two sides differ, so its energy and stress are their means, and any pair of numbers is in the order of the terminations.", "The slab is bare and stoichiometric. A learned potential (PET-OMat) chose its cut and starting positions, from which r²SCAN relaxed it, with its middle held. A reconstruction may have been missed, and no other thickness was tried.", "The remaining notes are on the crystal's structure and ground state.", "Without a U, r²SCAN can turn an insulating oxide or halide with moments into a metal.", "r²SCAN can give a metal moments that are too large, or that the real one lacks, and can choose the wrong order."], "caution": "Some of these results are doubtful; see the notes after them.", "values": {"mean_surface_energy_J_per_m2": 0.75, "work_function_eV": [4.42, 6.19], "mean_tensile_surface_stress_averaged_over_directions_N_per_m": 0.2, "outer_atoms_move_out_from_slab_middle_A": [{"O": -0.01}, {"O": -0.09}]}, "structure": {"cell": {"a": 13.037, "c": 9.512}, "sites": [["Ba", "3a", 0, 0, 0], ["Ba", "18f", 0.0424, 0.4725, 0.2984], ["Al", "3b", 0, 0, 0.5], ["B", "18f", 0.0587, 0.1884, 0.2575], ["O", "18f", 0.0087, 0.2535, 0.2116], ["O", "18f", 0.0351, 0.1396, 0.3917], ["O", "18f", 0.0382, 0.8637, 0.1727]], "relaxed_in": "r²SCAN", "starting_structure": "a guess, made by putting other elements into another crystal's structure, and relaxing or resizing it with learned potentials", "slab": {"atoms": 64, "thickness_A": 14.5, "surface_cell": {"a": 8.17, "b": 8.17, "gamma": 105.9}}}, "ground_state": {"method": "r²SCAN", "program": "dft", "energy_above_hull_meV_per_atom": 11, "magnetic_order": "ferromagnetic", "kind_of_order_is_decided_in_this_method": false}, "notes_on_the_results": {"notes": ["Relaxing moves O atoms by up to 2.7 Å, so the values are of a face that has rearranged, and may no longer end as it was cut.", "Another cut of this face gives 0.7 J/m², as the mean of its two sides.", "The remaining notes are on the crystal's structure and ground state.", "The magnetic order is undecided, since the lowest states are too close to rank with confidence.", "The ground state's Fermi level lies less than 0.1 eV below a gap of about 5.1 eV, with 1 hole between them for every 32 atoms. A functional without exact exchange, or a high symmetry, can spread out a carrier that the real crystal traps."]}, "run_times": {"this_property": ["The learned potential PET-OMat, first guess at the structure, which DFT may not use (32 atoms): 13 s on 4 vCPUs (AMD EPYC).", "The learned potential PET-OMat, screening and relaxations of candidate slabs, 4 runs: from 2.0 min (at most 96 atoms, 1 face) to 13 min (at most 200 atoms, 8 faces) on 16 vCPUs (AMD EPYC), summing to 30 min.", "r²SCAN relaxation in a fixed cell, 5 runs (spin-polarised, cell with vacuum): from 3.0 min (64 atoms, 20 k-points, 7 steps) to 12 min (128 atoms, 12 k-points, 14 steps) on 16 vCPUs (AMD EPYC), summing to 28 min.", "r²SCAN single point, 8 runs (spin-polarised): from 2.5 min (64 atoms, 42 k-points, cell with vacuum) to 7.0 min (128 atoms, 24 k-points, cell with vacuum) on 16 vCPUs, summing to 31 min.", "r²SCAN single point with band energies, 3 runs (spin-polarised, cell with vacuum): from 4.0 min (64 atoms, 42 k-points, bands at 17 k-points) to 10 min (128 atoms, 24 k-points, bands at 14 k-points) on 16 vCPUs (AMD EPYC), summing to 18 min.", "Together these used 29 vCPU-hours.", "These runs were for 5 cuts of its faces together."]}}